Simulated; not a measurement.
{"formula": "Y(CN2)F", "space_group": "P2_1/m", "property": "infrared spectrum", "method": {"name": "r²SCAN, from the harmonic vibrations at Γ and the Born charges", "program": "dft", "known_error": "In our tests of r²SCAN on 200 measured infrared and Raman lines of 41 crystals, half of the frequencies were within 1.6% and nine in ten within 7%, soft ones worst, but no intensity was compared with a measurement."}, "notes": ["By symmetry, the optical modes are 10Ag + 5Bg, seen in Raman spectra alone; and 4Au + 8Bu, seen in infrared spectra alone.", "Only a few kinds of bond are examined in naming a mode's motion, so it may also stretch others.", "The lines are at their harmonic, transverse frequencies. Stability away from Γ wasn't calculated. Intensities are areas, averaged over directions and for a mole of the formula as it's written. A relative one has the largest as 100, and is null where symmetry forbids the line. Brackets give the direction of the field that is absorbed. Only the main shares of the kinetic energy are given.", "The remaining notes are on the crystal's structure and ground state.", "The gap in r²SCAN is typically 20 to 30% too narrow, by our tests."], "values": {"infrared_active_lines": 12, "strongest_line_cm-1": 2098, "its_intensity_km_per_mol": 3955, "total_intensity_km_per_mol": 5696, "highest_polar_longitudinal_frequency_cm-1": 2248, "lines": [{"frequency_cm-1": 125, "symmetry": "Bg", "relative_intensity": null, "raman_active": true, "kinetic_energy": "Y 85%"}, {"frequency_cm-1": 126, "symmetry": "Ag", "relative_intensity": null, "raman_active": true, "kinetic_energy": "Y 83%"}, {"frequency_cm-1": 201, "symmetry": "Bu (⊥ b)", "relative_intensity": 4, "raman_active": false, "kinetic_energy": "N 54%, Y 25%, C 15%"}, {"frequency_cm-1": 201, "symmetry": "Ag", "relative_intensity": null, "raman_active": true, "kinetic_energy": "Y 55%, N 33%"}, {"frequency_cm-1": 217, "symmetry": "Au (∥ b)", "relative_intensity": 0, "raman_active": false, "kinetic_energy": "F 58%, N 29%"}, {"frequency_cm-1": 234, "symmetry": "Ag", "relative_intensity": null, "raman_active": true, "kinetic_energy": "N 42%, Y 30%, F 26%"}, {"frequency_cm-1": 240, "symmetry": "Au (∥ b)", "relative_intensity": 11, "raman_active": false, "kinetic_energy": "Y 39%, F 28%, N 21%", "motion": "stretches Y–F and Y–N"}, {"frequency_cm-1": 250, "symmetry": "Bu (⊥ b)", "relative_intensity": 2, "raman_active": false, "kinetic_energy": "F 77%"}, {"frequency_cm-1": 254, "symmetry": "Bg", "relative_intensity": null, "raman_active": true, "kinetic_energy": "N 62%, C 21%", "motion": "shifts CN₂ groups"}, {"frequency_cm-1": 273, "symmetry": "Bu (⊥ b)", "relative_intensity": 17, "raman_active": false, "kinetic_energy": "Y 38%, N 37%", "motion": "stretches Y–N and Y–F"}, {"frequency_cm-1": 293, "symmetry": "Ag", "relative_intensity": null, "raman_active": true, "kinetic_energy": "F 75%, Y 18%", "motion": "stretches Y–F"}, {"frequency_cm-1": 294, "symmetry": "Au (∥ b)", "relative_intensity": 0, "raman_active": false, "kinetic_energy": "N 98%", "motion": "turns CN₂ groups"}, {"frequency_cm-1": 312, "symmetry": "Bg", "relative_intensity": null, "raman_active": true, "kinetic_energy": "N 88%", "motion": "turns CN₂ groups"}, {"frequency_cm-1": 314, "symmetry": "Ag", "relative_intensity": null, "raman_active": true, "kinetic_energy": "N 59%, C 24%", "motion": "shifts CN₂ groups"}, {"frequency_cm-1": 343, "symmetry": "Ag", "relative_intensity": null, "raman_active": true, "kinetic_energy": "N 68%, C 25%", "motion": "shifts CN₂ groups"}, {"frequency_cm-1": 350, "symmetry": "Bg", "relative_intensity": null, "raman_active": true, "kinetic_energy": "F 94%", "motion": "stretches Y–F"}, {"frequency_cm-1": 350, "symmetry": "Bu (⊥ b)", "relative_intensity": 3, "raman_active": false, "kinetic_energy": "N 65%, F 26%", "motion": "stretches Y–N and Y–F"}, {"frequency_cm-1": 389, "symmetry": "Ag", "relative_intensity": null, "raman_active": true, "kinetic_energy": "F 82%, N 16%", "motion": "stretches Y–F"}, {"frequency_cm-1": 422, "symmetry": "Bu (⊥ b)", "relative_intensity": 1, "raman_active": false, "kinetic_energy": "F 52%, N 33%", "motion": "stretches Y–F"}, {"frequency_cm-1": 655, "symmetry": "Bu (⊥ b)", "relative_intensity": 2, "raman_active": false, "kinetic_energy": "C 62%, N 37%", "motion": "bends CN₂ groups"}, {"frequency_cm-1": 664, "symmetry": "Au (∥ b)", "relative_intensity": 3, "raman_active": false, "kinetic_energy": "C 66%, N 34%", "motion": "bends CN₂ groups"}, {"frequency_cm-1": 676, "symmetry": "Bg", "relative_intensity": null, "raman_active": true, "kinetic_energy": "C 65%, N 35%", "motion": "bends CN₂ groups"}, {"frequency_cm-1": 676, "symmetry": "Ag", "relative_intensity": null, "raman_active": true, "kinetic_energy": "C 64%, N 36%", "motion": "bends CN₂ groups"}, {"frequency_cm-1": 1333, "symmetry": "Bu (⊥ b)", "relative_intensity": 1, "raman_active": false, "kinetic_energy": "N 99%", "motion": "stretches C–N symmetrically"}, {"frequency_cm-1": 1348, "symmetry": "Ag", "relative_intensity": null, "raman_active": true, "kinetic_energy": "N 99%", "motion": "stretches C–N symmetrically"}, {"frequency_cm-1": 2096, "symmetry": "Ag", "relative_intensity": null, "raman_active": true, "kinetic_energy": "C 71%, N 29%", "motion": "stretches C–N antisymmetrically"}, {"frequency_cm-1": 2098, "symmetry": "Bu (⊥ b)", "relative_intensity": 100, "raman_active": false, "kinetic_energy": "C 72%, N 28%", "motion": "stretches C–N antisymmetrically"}]}, "structure": {"cell": {"a": 5.421, "b": 3.504, "c": 6.452, "beta": 97.38}, "sites": [["Y", "2e", 0.1443, 0.25, 0.2687], ["C", "2e", 0.3517, 0.25, 0.8318], ["N", "2e", 0.1381, 0.25, 0.8803], ["N", "2e", 0.5595, 0.25, 0.7831], ["F", "2e", 0.8346, 0.25, 0.4867]], "relaxed_in": "r²SCAN", "starting_structure": "a calculated one from the Alexandria database"}, "ground_state": {"method": "r²SCAN", "program": "dft", "energy_above_hull_meV_per_atom": 12, "magnetic_order": "none"}, "notes_on_the_results": {"notes": ["The Born charges, as means over directions and each element's atoms, are 4.02 for Y, 1.77 for C, −2.20 for N and −1.39 for F. A line's dipole needn't follow from the mean Born charges, since their principal values run from 0.10 to 4.99 for C, from −4.12 to −0.80 for N and from −1.85 to −1.00 for F."]}, "run_times": {"this_property": ["r²SCAN DFPT Γ-point phonons, permittivity and Born charges with their ground state (10 atoms, 80 k-points, further k-points of its own for the field's response): 14 s on 16 vCPUs (AMD EPYC)."]}}